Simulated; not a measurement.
{"formula": "ScBO3", "space_group": "R-3c", "property": "point defect", "of": {"defect": "Si on B's site"}, "method": {"name": "DD-RSH-CAM supercell at one k-point, with the atoms held where r²SCAN left them after a search in PBEsol, and corrected for its size", "program": "VASP 6.6.1, with our DFT code for the band gap and the permittivities, and pydefect 0.10.1 for the correction", "known_error": "Seventeen donors' levels were 0.19 eV from measured ones on average, but the six deeper than 0.1 eV were 0.4 off and the worst 1.7."}, "notes": ["Charges from +1 to −1 were calculated, in a supercell of 80 atoms whose images lie 9.5 Å apart. There, at one mean-value k-point, away from Γ, VASP relaxed seven defect structures with PBEsol, and then, with r²SCAN, the best at each charge that the defect held. A relaxation stops, often at its first step in the second functional, once it is predicted to gain under 4 meV more in the first or 8 meV in the second, and that gain is counted. One that runs out of steps may have up to 50 meV left. The size correction (after Kumagai and Oba) uses a static permittivity of 12.6 to 13.4 by axis.", "Only the nearest neighbours are listed, so longer bonds may be left out.", "The remaining notes are on the crystal's structure and ground state.", "The gap in r²SCAN is typically 20 to 30% too narrow, by our tests."], "caution": "Some of these results are doubtful; see the notes after them.", "values": {"host_band_gap_eV": 8.38, "stable_charges": [1, 0, -1], "transition_levels": [{"charges": "+1/0", "above_valence_band_eV": 6.13, "below_conduction_band_eV": 2.25}, {"charges": "0/-1", "above_valence_band_eV": 6.34, "below_conduction_band_eV": 2.05}]}, "structure": {"cell": {"a": 4.763, "c": 15.302}, "sites": [["Sc", "6b", 0, 0, 0], ["B", "6a", 0, 0, 0.25], ["O", "18e", 0.2893, 0, 0.25]], "relaxed_in": "r²SCAN", "starting_structure": "a measured one from the Crystallography Open Database"}, "ground_state": {"method": "r²SCAN", "program": "our DFT code", "energy_above_hull_meV_per_atom": 0, "magnetic_order": "none"}, "notes_on_the_results": {"notes": ["VASP then ran DD-RSH-CAM on three of the defect's structures and on the perfect cell, with the atoms held. Those are the states that were stable in r²SCAN or might become so, and the hybrid hasn't tested any other charge. The valence-band top is the perfect cell's highest level, moved by r²SCAN's step from its k-point to the true top, and the gap of 8.4 eV is DD-RSH-CAM's by our DFT code. DD-RSH-CAM's share of exact exchange falls from 100% at short range to 28% at long range, which is the inverse of the crystal's electronic permittivity, and is half way between at 0.3 Å.", "As the Fermi level rises through the gap, the defect's charge goes from +1 to 0, then −1. (+1/0) lies 6.13 eV above the valence-band top and 2.25 eV below the conduction-band bottom. (0/−1) lies 6.34 eV above the valence-band top and 2.05 eV below the conduction-band bottom.", "Counting from the valence-band top, the study from r²SCAN's energies, in HSE06's gap of 6.3 eV, has (+1/0) at 4.83 eV; (0/−1) at 4.89 eV. That puts (+1/0) 1.46 eV and (0/−1) 1.41 eV below HSE06's conduction-band bottom.", "At a charge of +1, it has 3 O at 1.56 Å, where B had 3 O at 1.38 Å. At a charge of 0, with one unpaired electron and 45% of the atoms' spin on one Si, it has 3 O at 1.63 Å, where B had 3 O at 1.38 Å, and lies 0.5 Å off the site. At a charge of −1, it has 3 O at 1.66 Å, where B had 3 O at 1.38 Å, and lies 0.6 Å off the site.", "The charge 0 is stable by only 0.10 eV, which is within this method's error, so it may not be stable at all. In our tests on nine oxides of Zn, Cd or main-group metals, DD-RSH-CAM's gap was always wider than the measured one, by 0.7 eV on average. So this gap may be too wide, and levels may lie nearer one edge or both than is given."]}, "run_times": {"this_property": ["Our DFT code, r²SCAN DFPT permittivity and Born charges with their ground state (10 atoms, 108 k-points, further k-points of its own for the field's response): 12 s on 4 vCPUs (AMD EPYC).", "Our DFT code, RPA@r²SCAN dielectric matrix at one q-point with its ground state (10 atoms, 4 k-points, 899 empty bands, 150 eV screening cutoff): 7 s on 16 vCPUs (AMD EPYC).", "Our DFT code, DD-RSH-CAM single point (10 atoms, 4×4×4 k-mesh): 8 s on 16 vCPUs (AMD EPYC).", "Our DFT code, DD-RSH-CAM's screened stand-in single point with band energies (10 atoms, 4×4×4 k-mesh, bands at 1 k-point): 17 s on 16 vCPUs (AMD EPYC).", "Our DFT code, r²SCAN single point (10 atoms, 108 k-points): 5 s on 4 vCPUs (AMD EPYC).", "Our DFT code, HSE06 single point with band energies (10 atoms, 4×4×4 k-mesh, bands at 1 k-point): 11 s on 16 vCPUs (AMD EPYC).", "Our DFT code, r²SCAN single point with band energies (10 atoms, 196 k-points, bands at 4 k-points): 7 s on 4 vCPUs (AMD EPYC).", "Our DFT code, r²SCAN DFPT Γ-point phonons, permittivity and Born charges with their ground state (10 atoms, 108 k-points, further k-points of its own for the field's response): 11 s on 16 vCPUs (AMD EPYC).", "pydefect, finite-size charge corrections, 8 runs: 3 to 4 s each on 4 vCPUs, summing to 26 s.", "Its runs, timed or not, include those on the perfect crystal, and the semilocal search for the defect's structures."]}}